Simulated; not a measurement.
{"formula": "SiC", "space_group": "F-43m", "property": "a first look at the mean thermal expansion and, from orthorhombic up, each axis's", "method": {"name": "quasi-harmonic phonons in a learned potential, starting from the crystal as relaxed in r²SCAN", "program": "the learned potential PET-MAD", "settings": {"potential": "PET-MAD"}, "run_in": "PET-MAD", "by_quantity": ["bulk modulus: PET-MAD, Reuss's bound at 300 K, on a structure that the potential relaxed and DFT didn't", "Grüneisen parameter, linear thermal expansion: PET-MAD, quasi-harmonic to first order, on a structure that the potential relaxed and DFT didn't, at 300 K", "heat capacity: PET-MAD, quasi-harmonic to first order, at constant pressure, on a structure that the potential relaxed and DFT didn't, at 300 K", "mean linear thermal expansion: PET-MAD, quasi-harmonic to first order, on a structure that the potential relaxed and DFT didn't"], "in_general": "The potential, not DFT, relaxes the crystal, whose phonons are calculated with it pulled and pushed. Grüneisen's relation gives the expansion, at the volume of 0 K. A potential's phonons can change erratically with strain. Which axis expands most is often wrong. The potential gives the forces and stresses. Our own scripts relax the crystal and take its compliance and force constants by finite differences, phonopy interpolates those, and the scripts sum over the modes.", "caveats": ["This first-order formula was chosen here over the full quasi-harmonic one because it matched measured expansions better, and this crystal may have been among those compared."]}, "structure": {"cell": {"a": 4.356}, "sites": [["Si", "4a", 0, 0, 0], ["C", "4c", 0.25, 0.25, 0.25]], "relaxed_in": "r²SCAN", "starting_structure": "a measured one from the Crystallography Open Database"}, "values": {"mean_linear_thermal_expansion_at_300_K_by_a_learned_potential_in_10⁻⁶/K": 2.7, "mean_linear_thermal_expansion_from_300_to_1000_K_by_a_learned_potential_in_10⁻⁶/K": 4.6, "mean_Grüneisen_parameter_at_300_K_by_a_learned_potential": 0.73, "thermal_pressure_coefficient_at_300_K_by_a_learned_potential_in_MPa/K": 1.61, "Reuss_bulk_modulus_at_300_K_by_a_learned_potential_in_GPa": "199.3 (and 204.9 at 0 K without vibrations)", "heat_capacity_at_constant_pressure_at_300_K_by_a_learned_potential_in_J/(K·mol_of_atoms)": 13.9, "thermal_expansion_along_a_at_300_K_by_a_learned_potential_in_10⁻⁶/K": 2.7, "thermal_expansion_along_b_at_300_K_by_a_learned_potential_in_10⁻⁶/K": 2.7, "thermal_expansion_along_c_at_300_K_by_a_learned_potential_in_10⁻⁶/K": 2.7}, "notes_on_the_results": {"notes": ["Thermal expansion, quasi-harmonic to first order, in the learned potential PET-MAD, which learned r²SCAN. The potential itself relaxed the crystal, to 10.35 Å³ per atom, and every value here is for that structure, which DFT didn't relax. The phonons are on a dense mesh, with the crystal pulled and pushed a little. It leaves out electrons, spins, defects, melting and other changes of phase, and any anharmonicity beyond the modes' shift with strain.", "At 300 K the mean linear coefficient is 2.7 × 10⁻⁶/K. The mean coefficient is 0.2 at 100 K, 1.3 at 200 K, 3.6 at 400 K, 4.3 at 500 K, 4.9 at 700 K, 5.3 at 1000 K and 5.5 at 1300 K, and averages 4.6 from 300 to 1000 K. The modes and the stiffness are kept as at 0 K, so a real crystal's coefficient usually rises further when hot.", "At 300 K the coefficient is the mean Grüneisen parameter, 0.73, times the heat capacity, 2.21 J/(K cm³), over three times the bulk modulus, 199.8 GPa by Reuss's bound, all at the volume that zero-point motion gives at 0 K. The first two multiply to the thermal pressure coefficient, by which the pressure rises at fixed volume: 1.61 MPa/K.", "The lowest third of the modes, at 312 cm⁻¹ on average and with 80% of their kinetic energy on Si, have a Grüneisen parameter of 0.34, and add 0.6 × 10⁻⁶/K to the mean coefficient. For the middle third (621 cm⁻¹, 54% on Si) those are 1.06 and 1.2, and for the highest (796 cm⁻¹, 84% on C) 1.17 and 0.9.", "Zero-point motion changes the static crystal's volume by +0.83%, and warming to 300 K by a further +0.08%. That takes the bulk modulus from the static crystal's 204.9 GPa to 199.3. The heat capacity at 300 K is 13.9 J/(K·mol of atoms) at constant volume, and 13.9 at constant pressure."]}, "run_times": {"this_calculation": ["The learned potential PET-MAD, relaxation (2 atoms): 13 s on 4 vCPUs (AMD EPYC).", "The learned potential PET-MAD, relaxation, and quasi-harmonic phonons in supercells (2-atom unit cell): 42 s on 4 vCPUs (AMD EPYC).", "Together these used 3.7 vCPU-minutes."]}}